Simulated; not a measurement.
{"material": "W(110) on Ta₂C(01−11) (anti-CdI₂ structure)", "family": "metal films on conducting carbides and nitrides", "design": {"metal": "W(110)", "substrate": "Ta2C(01-11)"}, "interface": "W(110) on Ta₂C(01−11) (anti-CdI₂ structure)", "metal_structure": "bcc", "model": "A clean film on a clean face, at 0 K. It is strained to a common cell with at least six of its atoms to a layer, and never to a smaller one or a multiple of that, even where the two lattices match, so it usually meets the face at many different sites. The work of adhesion is the work to part them, or twice the metal's surface energy if that is less. The contact angle follows from it by the Young–Dupré equation.", "method": "r²SCAN+rVV10 with PAW at 450 eV, in the DFT code. The learned potential PET-MAD searched for the face's reconstruction and the film's placing, and DFT relaxed the lowest that it found, with the ceramic's lower half held and the film's outer layers rigid. There is no dipole correction. Each material's crystal and surface energy, and an insulator's band edges, were calculated once beforehand, and aren't among this design's timed runs.", "check_against_measurements": {"summary": "The work of adhesion was compared with published wetting, mostly read at second hand (Samsonov 1980, Xiao 1996, Nicholas 1998, Frage 2002, and others). Nearly all is of liquid drops, whose works were divided by 0.78, the median ratio of the liquids' measured tensions to the calculated surface energies. Only six pairs on these crystals were scored, too few for a verdict. Changes between Ag, Cu, Co and Ni on TiN were 0.89 J/m² off, against 1.68 for predicting none. The one change of substrate was 2.7 J/m² off, against a single doubtful angle for Co on ZrN, so the least change is supported only for a change of metal. On TiN and TiC, Ag, Cu, Co and Sn came out 0.5 to 1.2 J/m² too high. Pairs that reacted in the laboratory or were disputed were left out, though some are allowed here, such as Co on TiC. The angle was not scored, and the height is unchecked. Those six are all on the rock salt structure. Two that were found later, Cu on Mo₂C and Ag on Ti₂SnC, were missed by 0.1 and 0.2 J/m². The second was calculated to wet fully, so its value is just twice silver's surface energy. The other structures are unchecked, as are films of Sb, Bi and compounds.", "properties": {"work of adhesion": {"bar": "missed, with an error in a change of 1.30 J/m² where at most 0.45 was allowed, on 4 independent changes where 8 were needed", "least_change_taken_as_resolved": "1.5 J/m²"}}}, "work_of_adhesion_J_per_m2": 4.88, "work_to_part_J_per_m2": 4.88, "work_to_part_before_sides_relax_J_per_m2": 5.33, "work_to_part_by_PET_MAD_J_per_m2": 4.34, "given_back_as_sides_relax_J_per_m2": {"film": 0.23, "ceramic": 0.22}, "contact_angle_degrees": 76, "metal_surface_energy_J_per_m2": 3.91, "ceramic_surface_energy_mean_of_both_faces_J_per_m2": 3.0, "first_layer_above_highest_ceramic_atom_angstrom": 2.01, "first_layer_to_nearest_ceramic_atom": {"W–Ta": {"least_angstrom": 2.58, "mean_angstrom": 2.72, "film_atoms": 12, "film_atoms_near_the_least": 11, "near_means_within_angstrom": 0.35}, "W–C": {"least_angstrom": 2.23, "mean_angstrom": 2.8, "film_atoms": 12, "film_atoms_near_the_least": 8, "near_means_within_angstrom": 0.35}}, "in_the_top_angstrom_of_a_cell_of_the_bare_face": "1 C and 2 Ta", "area_angstrom2": 87.1, "film_principal_strains": [0.0259, 0.0018], "angle_as_laid_between_film_shortest_in_plane_bond_and_face_shortest_repeat_degrees": 19.9, "k_mesh": [3, 3, 1], "crystals": ["Ta₂C is indexed in P-3m1, with a = 3.103 Å, c = 4.933 Å, as DFT relaxed it. It started from the Crystallography Open Database's entry 8101059, which PET-MAD relaxed first."], "structure_relaxed_by_PET_MAD": {"cell_angstrom": [[-7.757, 5.617, 0.0], [-7.757, -5.617, 0.0], [0.0, 0.0, 27.243]], "elements": ["Ta", "Ta", "Ta", "Ta", "Ta", "C", "C", "C", "C", "C", "Ta", "Ta", "Ta", "Ta", "Ta", "Ta", "Ta", "Ta", "Ta", "Ta", "C", "C", "C", "C", "C", "Ta", "Ta", "Ta", "Ta", "Ta", "Ta", "Ta", "Ta", "Ta", "Ta", "C", "C", "C", "C", "C", "Ta", "Ta", "Ta", "Ta", "Ta", "Ta", "Ta", "Ta", "Ta", "Ta", "C", "C", "C", "C", "C", "Ta", "Ta", "Ta", "Ta", "Ta", "W", "W", "W", "W", "W", "W", "W", "W", "W", "W", "W", "W", "W", "W", "W", "W", "W", "W", "W", "W", "W", "W", "W", "W", "W", "W", "W", "W", "W", "W", "W", "W", "W", "W", "W", "W", "W", "W", "W", "W", "W", "W", "W", "W", "W", "W", "W", "W"], "positions_angstrom": [[-10.86, 1.054, 5.564], [-7.757, 1.054, 5.564], [-4.654, 1.054, 5.564], [-1.551, 1.054, 5.564], [-13.962, 1.054, 5.564], [-4.654, -3.072, 5.5], [-9.308, 2.546, 5.5], [-6.205, 2.546, 5.5], [-10.86, -3.072, 5.5], [-7.757, -3.072, 5.5], [-3.103, -1.592, 5.847], [-7.757, 4.025, 5.847], [-12.411, -1.592, 5.847], [-9.308, -1.592, 5.847], [-6.206, -1.592, 5.847], [-4.654, -3.292, 7.819], [-9.309, 2.325, 7.819], [-6.206, 2.325, 7.819], [-10.86, -3.292, 7.819], [-7.757, -3.292, 7.819], [-3.103, -1.761, 7.987], [-7.757, 3.856, 7.987], [-12.411, -1.761, 7.987], [-9.308, -1.761, 7.987], [-6.206, -1.761, 7.987], [-4.654, -0.232, 8.174], [-1.551, -0.232, 8.174], [-13.963, -0.232, 8.174], [-10.86, -0.232, 8.174], [-7.757, -0.232, 8.174], [-3.106, -1.99, 10.166], [-7.747, 3.599, 10.153], [-12.413, -2.011, 10.168], [-9.319, -1.996, 10.168], [-6.2, -1.988, 10.178], [-4.651, -0.47, 10.373], [-1.539, -0.488, 10.363], [-13.961, -0.493, 10.37], [-10.874, -0.477, 10.37], [-7.767, -0.482, 10.374], [-12.43, 1.048, 10.506], [-9.328, 1.017, 10.566], [-6.211, 1.017, 10.55], [-3.088, 1.018, 10.56], [-7.747, -4.59, 10.497], [-4.616, -0.613, 12.604], [-1.468, -0.73, 12.547], [-13.936, -0.69, 12.609], [-10.946, -0.657, 12.571], [-7.793, -0.728, 12.575], [-12.439, 0.898, 12.714], [-9.407, 0.828, 13.003], [-6.214, 0.841, 12.909], [-3.042, 0.866, 12.976], [-7.731, -4.82, 12.706], [-10.972, 2.428, 12.772], [-7.821, 2.262, 12.773], [-4.644, 2.392, 12.775], [-9.215, -3.282, 12.782], [-6.234, -3.255, 12.804], [-15.364, 0.461, 14.91], [-18.016, -0.572, 15.023], [-20.425, -1.704, 15.102], [-23.033, -2.436, 15.124], [-18.012, 2.239, 15.15], [-20.495, 1.195, 15.124], [-22.959, 0.379, 15.084], [-25.444, -0.647, 15.058], [-20.422, 4.08, 15.103], [-22.99, 3.335, 15.129], [-17.66, -3.43, 15.12], [-20.35, -4.47, 14.953], [-13.954, -0.562, 17.28], [-16.554, -1.488, 17.29], [-19.129, -2.511, 17.291], [-21.73, -3.445, 17.283], [-16.569, 1.27, 17.281], [-19.16, 0.299, 17.306], [-21.732, -0.618, 17.309], [-24.303, -1.536, 17.312], [-19.151, 3.15, 17.32], [-21.715, 2.222, 17.313], [-24.282, 1.292, 17.306], [-26.875, 0.333, 17.278], [-15.259, 0.332, 19.507], [-17.844, -0.604, 19.507], [-20.43, -1.54, 19.507], [-23.016, -2.476, 19.507], [-17.844, 2.205, 19.507], [-20.43, 1.269, 19.507], [-23.016, 0.332, 19.507], [-25.601, -0.604, 19.507], [-20.43, 4.077, 19.507], [-23.016, 3.141, 19.507], [-17.844, -3.412, 19.507], [-20.43, -4.348, 19.507], [-13.966, -0.604, 21.742], [-16.552, -1.54, 21.742], [-19.137, -2.476, 21.742], [-21.723, -3.412, 21.742], [-16.552, 1.269, 21.742], [-19.137, 0.332, 21.742], [-21.723, -0.604, 21.742], [-24.308, -1.54, 21.742], [-19.137, 3.141, 21.742], [-21.723, 2.205, 21.742], [-24.308, 1.269, 21.742], [-26.894, 0.332, 21.742]]}, "structure_relaxed_by_DFT": {"cell_angstrom": [[-7.757, 5.617, 0.0], [-7.757, -5.617, 0.0], [0.0, 0.0, 27.243]], "elements": ["Ta", "Ta", "Ta", "Ta", "Ta", "C", "C", "C", "C", "C", "Ta", "Ta", "Ta", "Ta", "Ta", "Ta", "Ta", "Ta", "Ta", "Ta", "C", "C", "C", "C", "C", "Ta", "Ta", "Ta", "Ta", "Ta", "Ta", "Ta", "Ta", "Ta", "Ta", "C", "C", "C", "C", "C", "Ta", "Ta", "Ta", "Ta", "Ta", "Ta", "Ta", "Ta", "Ta", "Ta", "C", "C", "C", "C", "C", "Ta", "Ta", "Ta", "Ta", "Ta", "W", "W", "W", "W", "W", "W", "W", "W", "W", "W", "W", "W", "W", "W", "W", "W", "W", "W", "W", "W", "W", "W", "W", "W", "W", "W", "W", "W", "W", "W", "W", "W", "W", "W", "W", "W", "W", "W", "W", "W", "W", "W", "W", "W", "W", "W", "W", "W"], "positions_angstrom": [[-10.86, 1.054, 5.564], [-7.757, 1.054, 5.564], [-4.654, 1.054, 5.564], [-1.551, 1.054, 5.564], [-13.962, 1.054, 5.564], [-4.654, -3.072, 5.5], [-9.308, 2.546, 5.5], [-6.205, 2.546, 5.5], [-10.86, -3.072, 5.5], [-7.757, -3.072, 5.5], [-3.103, -1.592, 5.847], [-7.757, 4.025, 5.847], [-12.411, -1.592, 5.847], [-9.308, -1.592, 5.847], [-6.206, -1.592, 5.847], [-4.654, -3.292, 7.819], [-9.309, 2.325, 7.819], [-6.206, 2.325, 7.819], [-10.86, -3.292, 7.819], [-7.757, -3.292, 7.819], [-3.103, -1.761, 7.987], [-7.757, 3.856, 7.987], [-12.411, -1.761, 7.987], [-9.308, -1.761, 7.987], [-6.206, -1.761, 7.987], [-4.654, -0.232, 8.174], [-1.551, -0.232, 8.174], [-13.963, -0.232, 8.174], [-10.86, -0.232, 8.174], [-7.757, -0.232, 8.174], [-3.106, -1.98, 10.155], [-7.743, 3.612, 10.148], [-12.411, -1.994, 10.15], [-9.32, -1.984, 10.157], [-6.199, -1.984, 10.162], [-4.649, -0.456, 10.35], [-1.538, -0.469, 10.336], [-13.958, -0.476, 10.348], [-10.871, -0.458, 10.341], [-7.763, -0.467, 10.347], [-12.427, 1.064, 10.496], [-9.316, 1.035, 10.556], [-6.211, 1.039, 10.542], [-3.089, 1.043, 10.541], [-7.742, -4.574, 10.499], [-4.593, -0.594, 12.56], [-1.468, -0.717, 12.505], [-13.938, -0.675, 12.564], [-10.949, -0.628, 12.524], [-7.787, -0.735, 12.539], [-12.437, 0.918, 12.698], [-9.385, 0.818, 13.02], [-6.199, 0.842, 12.903], [-3.033, 0.879, 12.998], [-7.718, -4.812, 12.694], [-10.949, 2.443, 12.746], [-7.812, 2.276, 12.742], [-4.629, 2.432, 12.729], [-9.204, -3.26, 12.739], [-6.224, -3.233, 12.786], [-15.344, 0.442, 14.893], [-18.006, -0.58, 14.999], [-20.431, -1.699, 15.042], [-23.042, -2.435, 15.08], [-17.982, 2.205, 15.104], [-20.499, 1.201, 15.051], [-22.971, 0.363, 15.048], [-25.487, -0.675, 15.029], [-20.402, 4.078, 15.047], [-22.974, 3.322, 15.076], [-17.658, -3.457, 15.082], [-20.368, -4.45, 14.941], [-13.959, -0.577, 17.216], [-16.564, -1.502, 17.228], [-19.13, -2.514, 17.234], [-21.727, -3.445, 17.222], [-16.563, 1.26, 17.228], [-19.164, 0.298, 17.241], [-21.727, -0.617, 17.252], [-24.305, -1.551, 17.244], [-19.157, 3.146, 17.254], [-21.713, 2.212, 17.256], [-24.274, 1.276, 17.258], [-26.874, 0.328, 17.216], [-15.258, 0.328, 19.444], [-17.844, -0.608, 19.444], [-20.43, -1.545, 19.444], [-23.015, -2.481, 19.444], [-17.844, 2.2, 19.444], [-20.43, 1.264, 19.444], [-23.015, 0.328, 19.444], [-25.601, -0.608, 19.444], [-20.43, 4.072, 19.444], [-23.015, 3.136, 19.444], [-17.844, -3.417, 19.444], [-20.43, -4.353, 19.444], [-13.965, -0.608, 21.679], [-16.551, -1.545, 21.679], [-19.137, -2.481, 21.679], [-21.722, -3.417, 21.679], [-16.551, 1.264, 21.679], [-19.137, 0.328, 21.679], [-21.722, -0.608, 21.679], [-24.308, -1.545, 21.679], [-19.137, 3.136, 21.679], [-21.722, 2.2, 21.679], [-24.308, 1.264, 21.679], [-26.894, 0.328, 21.679]]}, "run_times": ["search of a film's placings with PET-MAD (108 atoms): 56 s on 16 vCPUs (AMD EPYC).", "r²SCAN+rVV10 relaxation of a slab, 5 runs (48 to 108 atoms): 32 to 190 s each on 16 vCPUs (AMD EPYC, Intel Xeon)."]}